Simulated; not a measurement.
{"formula": "HgZrI2", "space_group": "R3m", "property": "band gap", "method": {"name": "HSE06, without phonons or spin–orbit coupling, but for the values that name the coupling", "program": "dft", "known_error": "In our tests on 27 semiconductors to which it gave under 1 eV, HSE06 missed the measured gap by 0.2 eV on average."}, "notes": ["HSE06's band edges were sought on its k-mesh, at points where the ground state's bands lie at or near their edges, and where its own levels pointed to a narrower gap. So a place that symmetry doesn't fix is usually taken from those bands, and is only rough.", "The change that spin–orbit coupling makes to the gap is from HSE06 made self-consistent with it.", "In our tests on 16 gaps under 4 eV, HSE06 with the coupling was 0.2 eV narrower than measured on average, and it can be 1 eV narrower in an ionic crystal.", "Coordinates of k are in the reciprocal axes of the conventional cell."], "caution": "The crystal's structure or ground state is in some doubt; see the notes after the results.", "values": {"band_gap_eV": 0.87, "gap_type": "indirect", "valence_top_at": "near k = (0.34, 0.34, 0)", "conduction_bottom_at": "zone-boundary point k = (0.5, 0, 0.5)", "least_direct_gap_eV": 1.65, "least_direct_gap_at": "near k = (0.13, 0.13, 1.5)", "band_gap_with_spin_orbit_eV": 0.7, "least_direct_gap_with_spin_orbit_eV": 1.58}, "structure": {"cell": {"a": 3.759, "c": 32.376}, "sites": [["Hg", "3a", 0, 0, 0], ["Zr", "3a", 0, 0, 0.1583], ["I", "3a", 0, 0, 0.7644], ["I", "3a", 0, 0, 0.8855]], "relaxed_in": "r²SCAN+rVV10", "starting_structure": "a calculated one from the Alexandria database"}, "ground_state": {"method": "r²SCAN+rVV10", "program": "dft", "energy_above_hull_meV_per_atom": 104, "band_gap_eV": 0.64, "band_gap_with_spin_orbit_eV": 0.5, "magnetic_order": "none"}, "notes_on_the_results": {"notes": ["The remaining notes are on the crystal's structure and ground state.", "The crystal's strongest bonds, judged by their lengths, formed layers before its relaxation, and now form a three-dimensional network."]}, "run_times": {"this_property": ["HSE06 single point with band energies, 2 runs (4 atoms): 14 s (49 k-points, bands at 3 k-points) and 19 s (98 k-points, bands at 5 k-points) on 16 vCPUs.", "HSE06+SOC single point with band energies (4 atoms, 49 k-points, bands at 3 k-points): 2.4 min on 16 vCPUs (Intel Xeon).", "Together these used 46 vCPU-minutes."]}}